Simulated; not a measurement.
{"formula": "Sr12Sn4N3", "space_group": "P4/mmm", "property": "orbital make-up of the electronic states", "method": {"name": "r²SCAN, with Löwdin's projections of the states", "program": "our DFT code", "known_error": "In our tests on 61 crystals, our DFT code and VASP agreed within 0.05 eV on a centre and 1 point on a share nine times in ten, but another choice of orbitals often changes a share by 10 to 60% of itself, and typically moves a centre by 0.1 eV, or by 0.3 for an early metal's d and 0.7 for a metal's p."}, "notes": ["Our DFT code projects the states on free atoms' orbitals, made orthogonal by Löwdin's method, and our own script averages over energy, so counts and shares are approximate.", "A shell's centre is the mean energy of the middle 80% of its filled states, over all its element's atoms, and its marks are the means around their 10% and 90% points. Its count includes its share of the bonds, so a formally empty shell has one too.", "What a shell has below the lowest energy that is counted, as in the 2s bands of N, O and F, is left out, so its count can be short.", "Energies are from the Fermi level, and states are counted down to −12 eV, or −17 for Sn 5s. A shell may have gaps between its marks, so its centre is a mean and needn't be a level. Weight in a distant band can pull a mark far out, and the centre too.", "Densities of states are of both spins, and are converged to about 5%, except beside narrow peaks and in dips. Those at the Fermi level are averaged over about 0.1 eV, so beside a steep edge they take in its tail.", "The rest of the states lies in shells that aren't named, such as most elements' outer s, or in no orbital, as between the atoms. Most metals' empty p shells aren't projected on, so their neighbours' counts and shares take in part of that weight.", "The empty d shell of Sr is projected on for the shares, and not for the counts.", "The d shell of Sr is wide enough to take in part of the neighbours' states, so its weight at the Fermi level can be too high.", "These states are calculated without spin–orbit coupling, which would split Sn 5p.", "The remaining notes are on the crystal's structure and ground state.", "r²SCAN can give a metal moments that are too large, or that the real one lacks, and can choose the wrong order."], "caution": "The crystal's structure or ground state is in some doubt; see the notes after the results.", "structure": {"cell": {"a": 5.246, "c": 21.16}, "sites": [["Sr", "2e", 0, 0.5, 0.5], ["Sr", "2f", 0, 0.5, 0], ["Sr", "2g", 0, 0, 0.1225], ["Sr", "2g", 0, 0, 0.3629], ["Sr", "4i", 0, 0.5, 0.2454], ["Sn", "2h", 0.5, 0.5, 0.1246], ["Sn", "2h", 0.5, 0.5, 0.3832], ["N", "1a", 0, 0, 0], ["N", "2g", 0, 0, 0.2497]], "relaxed_in": "r²SCAN", "starting_structure": "a calculated one from the Materials Project"}, "values": {"filled_shells": {"Sn 5s": {"electrons_per_atom": 1.7, "centre_eV": -6.17, "lower_mark_eV": -6.4, "upper_mark_eV": -5.4}, "Sn 5p": {"electrons_per_atom": 4.2, "centre_eV": -0.67, "lower_mark_eV": -1.7, "upper_mark_eV": -0.1}, "N 2p": {"electrons_per_atom": 4.9, "centre_eV": -1.04, "lower_mark_eV": -1.9, "upper_mark_eV": -0.4}}, "states_at_the_fermi_level_per_eV_per_atom": 0.56, "mean_states_per_eV_per_atom_in_ranges_from_the_fermi_level": {"−1.5 to 0 eV": 1.06, "−0.3 to 0 eV": 1.07, "0 to 0.3 eV": 0.3, "0 to 1.5 eV": 0.15}, "shares_at_the_fermi_level_percent": {"Sn 5p": 52, "Sr 4d": 36, "N 2p": 7, "the rest": 4}, "states_at_the_fermi_level_per_eV_per_atom_of_its_element": {"Sr 4d": 0.32, "Sn 5s": 0.006, "Sn 5p": 1.37, "N 2p": 0.26}}, "ground_state": {"method": "r²SCAN", "program": "our DFT code", "energy_above_hull_meV_per_atom": 38, "magnetic_order": "ferromagnetic", "kind_of_order_is_decided_in_this_method": false}, "notes_on_the_results": {"notes": ["Within 1.5 eV of the Fermi level the density of states, per eV and atom and averaged over about 0.1 eV, is highest (1.79) at −0.55 eV. It stays above half of that from −0.83 to −0.08 eV. Within 1.5 eV of the Fermi level it is lowest (0.079) at +0.65 eV.", "The remaining notes are on the crystal's structure and ground state.", "The magnetic order is undecided, since the lowest states are too close to rank with confidence."]}, "run_times": {"this_property": ["Our DFT code, r²SCAN single point with density of states, 4 runs (19 atoms, 676-point k-mesh for the density of states, spin-polarised): from 4.3 min (300 k-points) to 7.0 min (147 k-points) on 16 vCPUs (AMD EPYC), summing to 22 min.", "Of these, the runs added for the analysis of the shells (methods run: r²SCAN) used 3.1 vCPU-hours.", "Of these, the runs added for the analysis of the Fermi level (methods run: r²SCAN) used 2.9 vCPU-hours.", "A calculation may also rest on runs that weren't added for it."]}}